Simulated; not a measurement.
{"material": "amorphous Ti₆₀Nb₂₆Hf₁₄ oxide", "nominal_atomic_percent": {"Hf": 4.47, "Nb": 8.31, "O": 68.05, "Ti": 19.17}, "how_its_cells_were_made": "The learned potential PET-MAD-S 1.6 cooled 6 melts of about 98 atoms (starting temperature 3200 to 4200 K) at 69 to 93 K/ps, with its pressure corrected to DFT's, to 45% of their starting temperature, and then to 300 K in a few ps. VASP, in r²SCAN+rVV10 without spin, then relaxed each glass's atoms and volume at 0 K. Springs kept the hot anions from pairing. So fast a quench leaves more disorder than a real glass has, and the composition may really crystallise or unmix.", "cell": "Number 1 of 6. One cell's values scatter about the glass's.", "atoms_in_the_cell": {"Hf": 5, "Nb": 8, "O": 68, "Ti": 19}, "structure": {"method": "A learned potential's quench, last relaxed in r²SCAN+rVV10 by our DFT code.", "cubic_cell_side_angstrom": 10.579, "positions_angstrom": {"Hf": [[9.35, 5.29, 3.31], [0.98, 6.64, 0.75], [4.17, 1.35, 3.47], [7.34, 0.19, 1.47], [7.63, 2.37, 8.84]], "Nb": [[2.24, 1.67, 6.14], [0.82, 7.13, 7.89], [3.43, 6.46, 5.27], [0.14, 2.83, 0.76], [2.33, 4.16, 3.15], [1.17, 10.44, 1.48], [4.29, 3.76, 7.41], [8.32, 4.97, 6.75]], "O": [[9.63, 7.6, 7.26], [4.62, 6.6, 10.39], [3.04, 0.21, 4.94], [0.08, 4.81, 0.26], [8.79, 9.91, 2.63], [0.57, 1.49, 2.17], [5.81, 1.21, 4.86], [7.72, 2.06, 1.95], [6.07, 9.23, 6.86], [8.01, 4.76, 8.6], [0.43, 3.97, 2.65], [2.27, 3.55, 7.19], [8.43, 2.08, 4.75], [8.48, 9.4, 8.56], [10.56, 6.75, 2.58], [7.09, 3.63, 10.52], [8.62, 10.38, 5.92], [5.43, 0.36, 2.0], [1.29, 8.74, 6.74], [6.85, 0.85, 7.6], [9.34, 2.95, 10.06], [5.57, 7.49, 2.04], [0.66, 0.41, 5.59], [8.54, 4.66, 1.57], [5.49, 5.61, 8.01], [0.94, 9.47, 3.11], [0.31, 9.01, 8.89], [4.02, 7.45, 6.81], [5.32, 9.59, 10.23], [10.55, 0.72, 10.55], [1.7, 6.86, 9.48], [6.39, 7.92, 8.79], [7.73, 8.83, 0.48], [8.28, 7.11, 3.48], [7.47, 6.53, 6.4], [3.01, 0.14, 2.14], [5.05, 4.38, 0.99], [10.22, 8.64, 4.94], [3.77, 4.28, 9.3], [8.92, 2.8, 7.27], [0.07, 8.75, 0.89], [1.71, 5.14, 4.69], [5.82, 3.2, 8.56], [2.16, 0.9, 7.86], [4.18, 2.07, 6.69], [10.13, 0.6, 7.79], [9.59, 6.83, 10.06], [2.46, 5.06, 1.23], [2.65, 7.59, 1.48], [3.73, 5.56, 3.33], [2.31, 10.27, 10.41], [10.45, 5.27, 7.69], [6.6, 9.33, 4.21], [4.26, 1.76, 10.45], [1.97, 6.18, 6.73], [1.69, 2.75, 10.42], [0.54, 2.75, 5.75], [5.42, 6.92, 4.92], [5.54, 2.93, 3.16], [7.42, 4.41, 3.6], [9.66, 4.91, 5.3], [2.64, 7.95, 4.47], [7.09, 6.1, 10.54], [3.21, 2.75, 2.12], [2.86, 2.73, 4.44], [7.36, 0.74, 10.08], [4.22, 4.75, 5.85], [6.84, 3.88, 6.16]], "Ti": [[3.47, 3.37, 0.29], [4.1, 0.1, 0.5], [6.77, 10.46, 5.74], [9.77, 8.51, 3.2], [9.63, 1.59, 6.08], [0.91, 0.2, 9.0], [6.8, 3.64, 1.87], [5.78, 7.23, 7.11], [0.9, 4.54, 6.35], [9.9, 9.35, 6.9], [3.93, 6.4, 1.57], [1.58, 9.4, 4.94], [6.11, 7.66, 0.04], [9.31, 8.59, 10.1], [6.84, 2.9, 4.62], [8.81, 4.96, 10.32], [6.74, 9.91, 8.71], [5.76, 4.85, 9.73], [6.48, 7.65, 3.68]]}}, "density": {"method": "The volume that VASP's r²SCAN+rVV10 gave after the learned potential's quench.", "known_error": "It was 4% from the measured density (root mean square) in 45 oxide glasses and dense films.", "g_per_cm3": 5.1}, "thermal_conductivity": {"method": "Calculated by the harmonic theory of Allen and Feldman, in r²SCAN+rVV10 without spin, by our plane-wave PAW DFT code. That relaxed the cell's atoms again at its volume, to 0.003 eV/Å, and found its force constants by perturbation theory, at 500 eV and Γ. They were interpolated to 4×4×4 wavevectors, with the long-ranged forces of the Born charges. A mode's diffusivity sums its couplings to the others by the heat flux, and we gave that sum's delta function a Gaussian's standard deviation of 1.2 meV, which is four spacings of the lower half of the modes. The modes have Bose–Einstein statistics, and the structure is frozen at every temperature. Anharmonicity, the long free paths of sound waves, any electrons' heat and a film's interfaces are left out.", "known_error": "It usually reads low, and it failed its check on films. For about 55 bulk oxide glasses at room temperature, it gave a median 0.8 of the measured value, and 0.65 to 1.1 for eight in ten. About a quarter of those were measured as diffusivities, which we multiplied by our own heat capacities. For 19 oxide and nitride films the median was 0.8 too, but that range was 0.5 to 1.6, and it predicted the changes between one laboratory's films no better than assuming none. In–Zn and In–Ga–Zn oxides read 0.45 to 0.75, and no oxide of Hf or Zr could be checked. Other temperatures are nearly unchecked, and the cold values can be much lower still, as Si₃N₄'s was at 100 K.", "at_300_k_w_per_m_k": 1.0, "along_x_y_and_z_at_300_k_w_per_m_k": [0.959, 0.991, 1.06], "by_temperature_w_per_m_k": {"100 K": 0.44, "150 K": 0.648, "200 K": 0.805, "250 K": 0.92, "300 K": 1.0, "400 K": 1.11, "500 K": 1.17, "600 K": 1.21}}, "dielectric_response": {"method": "Perturbation theory in r²SCAN+rVV10 by our DFT code, on a shifted 2×2×2 mesh, with the ions' part from the harmonic modes at Γ. One soft mode can dominate that part in a cell.", "known_error": "These weren't themselves checked against measurements. In 356 oxide cells both constants were a median 2% above those of a method in VASP, whose static constant erred by about 25% against measured oxides. That one was 1.6 to 1.8 times too high for five of nine films with much La or Zr, and only 0.4 to 0.6 of the four highest measured constants, those of Nb₂O₅, SrTa₂O₆, LaLuO₃ and a bismuth borate.", "electronic_dielectric_constant": 5.3, "static_dielectric_constant": 24.7, "mean_born_charges_e": {"Hf": 5.55, "Nb": 6.3, "O": -2.59, "Ti": 5.17}}, "run_times": ["r²SCAN+rVV10 relaxation, perturbation theory with a field and Allen–Feldman sums in our DFT code (100 atoms): 538 s on 16 vCPUs (AMD EPYC)."]}